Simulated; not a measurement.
{"material": "amorphous As₁₅Ge₁₂Se₆₃Te₁₀", "nominal_atomic_percent": {"As": 15.0, "Ge": 12.0, "Se": 63.0, "Te": 10.0}, "how_its_cells_were_made": "A learned potential (a NEP) cooled 6 melts of about 100 atoms (starting temperature 1200 K) at 0.7 K/ps, under 0.3 GPa, and another, PET-MAD, annealed them. VASP, in r²SCAN+rVV10 without spin, then relaxed each glass's atoms and volume at 0 K. The melts were cooled under a load, which was chosen to bring six trial glasses near their measured densities. So fast a quench leaves more disorder than a real glass has, and the composition may really crystallise or unmix.", "cell": "Number 4 of 6. One cell's values scatter about the glass's.", "atoms_in_the_cell": {"As": 16, "Ge": 12, "Se": 64, "Te": 10}, "structure": {"method": "A learned potential's quench, last relaxed in r²SCAN+rVV10 by our DFT code.", "cubic_cell_side_angstrom": 14.777, "positions_angstrom": {"As": [[13.84, 2.34, 14.13], [4.31, 6.47, 12.28], [13.24, 2.1, 9.82], [12.02, 10.51, 3.74], [3.59, 9.42, 13.82], [8.27, 1.64, 9.13], [14.06, 7.94, 4.85], [3.64, 11.71, 11.4], [4.9, 9.48, 5.62], [14.71, 9.45, 0.61], [7.92, 10.31, 6.97], [6.66, 5.58, 1.8], [12.37, 6.05, 1.37], [3.61, 3.48, 1.64], [11.08, 0.74, 0.93], [9.65, 6.13, 11.77]], "Ge": [[13.96, 3.06, 2.96], [7.01, 3.4, 6.17], [1.96, 12.31, 8.69], [11.94, 8.19, 13.33], [1.75, 4.28, 11.27], [4.18, 4.85, 4.69], [13.6, 13.67, 9.22], [8.94, 13.42, 2.25], [9.5, 12.59, 5.16], [2.42, 1.87, 13.58], [3.1, 12.07, 5.25], [2.29, 11.68, 1.75]], "Se": [[8.59, 11.34, 3.31], [12.8, 2.92, 7.55], [12.3, 9.67, 0.36], [2.51, 9.88, 5.97], [2.33, 13.63, 10.62], [2.36, 6.52, 10.77], [14.17, 4.14, 10.81], [10.6, 3.55, 10.61], [14.41, 10.23, 4.16], [11.48, 11.86, 11.39], [3.25, 13.52, 7.11], [5.64, 3.9, 0.39], [8.61, 3.71, 7.88], [6.07, 0.94, 8.39], [3.4, 1.2, 0.84], [3.43, 7.12, 14.46], [3.09, 2.63, 10.17], [5.7, 10.05, 7.84], [1.73, 13.08, 3.62], [5.29, 4.89, 6.77], [9.16, 9.81, 8.97], [9.76, 14.7, 4.09], [0.25, 0.76, 8.88], [11.38, 14.11, 8.45], [0.34, 11.82, 0.37], [4.23, 12.62, 0.7], [4.17, 1.66, 12.02], [1.92, 4.19, 13.65], [0.44, 0.78, 12.91], [11.48, 11.51, 5.87], [8.67, 4.86, 13.59], [7.12, 2.29, 11.11], [8.17, 7.91, 3.71], [6.64, 13.02, 12.72], [4.39, 2.68, 3.78], [6.74, 7.5, 0.24], [6.47, 1.07, 6.09], [9.62, 8.39, 12.9], [13.51, 13.03, 11.53], [11.0, 4.03, 1.59], [7.24, 14.67, 1.13], [2.82, 10.31, 9.62], [0.56, 8.46, 13.19], [14.52, 11.96, 7.87], [12.52, 5.9, 13.74], [7.43, 11.22, 14.01], [10.61, 13.21, 0.59], [2.07, 5.89, 4.92], [11.89, 1.04, 13.43], [11.71, 3.28, 3.69], [0.62, 2.27, 4.63], [14.54, 5.17, 2.03], [11.72, 8.14, 4.2], [8.74, 1.71, 1.05], [8.02, 3.86, 4.07], [4.75, 6.43, 2.98], [13.9, 8.62, 7.15], [7.61, 6.47, 10.55], [8.05, 12.72, 7.01], [2.83, 9.43, 2.06], [14.29, 1.26, 1.44], [5.91, 12.19, 10.64], [5.24, 11.57, 4.41], [5.0, 8.74, 11.89]], "Te": [[14.18, 6.52, 8.55], [8.89, 7.32, 8.54], [9.32, 2.56, 12.52], [0.53, 4.28, 6.25], [10.0, 13.79, 10.59], [5.45, 10.31, 0.8], [9.39, 5.92, 4.71], [13.54, 9.11, 11.54], [9.03, 8.15, 1.25], [11.77, 5.2, 8.04]]}}, "density": {"method": "The volume that VASP's r²SCAN+rVV10 gave after the learned potential's quench.", "known_error": "It was about 4% under the measured density in 32 chalcogenide glasses and films.", "g_per_cm3": 4.32}, "thermal_conductivity": {"method": "Calculated by the harmonic theory of Allen and Feldman, in r²SCAN+rVV10 without spin, by our plane-wave PAW DFT code. That relaxed the cell's atoms again at its volume, to 0.003 eV/Å, and found its force constants by perturbation theory, at 300 eV and Γ. They were interpolated to 4×4×4 wavevectors, with the long-ranged forces of the Born charges. A mode's diffusivity sums its couplings to the others by the heat flux, and we gave that sum's delta function a Gaussian's standard deviation of 0.36 meV, which is four spacings of the lower half of the modes. The modes have Bose–Einstein statistics, and the structure is frozen at every temperature. Anharmonicity, the long free paths of sound waves, any electrons' heat and a film's interfaces are left out.", "known_error": "It usually reads low, and it failed its check on changes. For about 35 chalcogenide glasses and films at room temperature, it gave a median of about 0.75 of the measured value, and 0.6 to 1.15 for eight in ten. Most bulk selenides read about 0.7, as did Ge₂Sb₂Te₅, the best-measured film, while one laboratory's films and two Te-rich glasses mostly read high. It followed the changes among bulk Ge–Ga–Se glasses, but among like tellurides it did worse than assuming none. Other temperatures are unchecked, and many such glasses soften or crystallise below 600 K.", "at_300_k_w_per_m_k": 0.124, "along_x_y_and_z_at_300_k_w_per_m_k": [0.134, 0.0996, 0.138], "by_temperature_w_per_m_k": {"100 K": 0.113, "150 K": 0.119, "200 K": 0.122, "250 K": 0.123, "300 K": 0.124, "400 K": 0.124, "500 K": 0.125, "600 K": 0.125}}, "dielectric_response": {"method": "Perturbation theory in r²SCAN+rVV10 by our DFT code, on one shifted k-point, with the ions' part from the harmonic modes at Γ. One soft mode can dominate that part in a cell.", "known_error": "These weren't checked against measurements, and defect levels in a quenched cell's gap can inflate them. In 99 chalcogenide cells the electronic constant was a median 6% above that of a method in VASP, and the static one 9%.", "electronic_dielectric_constant": 7.25, "static_dielectric_constant": 10.2, "mean_born_charges_e": {"As": 1.74, "Ge": 2.41, "Se": -1.05, "Te": 1.03}}, "run_times": ["r²SCAN+rVV10 relaxation, perturbation theory with a field and Allen–Feldman sums in our DFT code (102 atoms): 2,546 s on 16 vCPUs (AMD EPYC)."]}